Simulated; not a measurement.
{"formula": "Cu3PSe4", "space_group": "I-42m", "property": "point defect", "of": {"defect": "N on Se's site"}, "method": {"name": "HSE06 supercell at one k-point, with the atoms held where r²SCAN left them after a search in PBEsol, and corrected for its size", "program": "VASP 6.6.1, with our DFT code for the band gap and the permittivities, our DFT code for the step to the valence-band top, and pydefect 0.10.1 for the correction", "known_error": "Only two deep acceptors' levels were checked, which were 0.06 and 0.13 eV deeper than measured. Any check of this hybrid's levels against measurement, here or in the notes, used r²SCAN's step from the supercell's highest filled level to the valence-band top. None was repeated with the hybrid's own step, which is used here. That step is calculated in our DFT code, and is taken to be the same in VASP."}, "notes": ["Charges from +1 to −1 were calculated, in a supercell of 48 atoms whose images lie 10.2 Å apart. There, at one mean-value k-point, away from Γ, VASP relaxed eight defect structures with PBEsol, and then, with r²SCAN, the best at each charge that the defect held. A relaxation stops, often at its first step in the second functional, once it is predicted to gain under 4 meV more in the first or 8 meV in the second, and that gain is counted. One that runs out of steps may have up to 50 meV left. The size correction (after Kumagai and Oba) uses a static permittivity of 14.1 to 14.2 by axis, from our DFT code's perturbation theory with r²SCAN. That functional gives this crystal a direct gap of only 0.28 eV, so the permittivity is a rough one, from a coarse k-mesh that avoids the points of high symmetry.", "Only the nearest neighbours are listed, so longer bonds may be left out.", "The remaining notes are on the crystal's structure and ground state.", "r²SCAN puts Cu's and Ag's filled d levels too high, so such a compound's gap is typically 0.6 to 1.1 eV too narrow, and can close."], "caution": "Some of these results are doubtful; see the notes after them.", "values": {"host_band_gap_eV": 0.95, "stable_charges": [0, -1], "transition_levels": [{"charges": "0/-1", "above_valence_band_eV": null, "below_conduction_band_eV": null}]}, "structure": {"cell": {"a": 5.497, "c": 10.826}, "sites": [["Cu", "2a", 0, 0, 0], ["Cu", "4d", 0, 0.5, 0.25], ["P", "2b", 0, 0, 0.5], ["Se", "8i", 0.239, 0.239, 0.3767]], "relaxed_in": "r²SCAN", "starting_structure": "a calculated one from the Open Quantum Materials Database"}, "ground_state": {"method": "r²SCAN", "program": "our DFT code", "energy_above_hull_meV_per_atom": 0, "magnetic_order": "none"}, "notes_on_the_results": {"notes": ["VASP then ran HSE06 on two of the defect's structures and on the perfect cell, with the atoms held. Those are the states that were stable in r²SCAN or might become so, and the hybrid hasn't tested any other charge. The valence-band top is the perfect cell's highest level, moved by HSE06's own step from its k-point to the true top, and the gap of 1.0 eV is HSE06's by our DFT code. The step from the perfect cell's highest filled level to the valence-band top is 0.19 eV, by two HSE06 runs in our DFT code on r²SCAN's structures: the perfect supercell at its one k-point, and the crystal's own cell on a k-mesh. Having only one k-point shifts that level, usually downwards through the exact exchange, and counting the step from it cancels that error.", "A carrier is widely spread in the hybrid. In so small a cell its exchange with itself and the size correction then make its level too deep, so that isn't settled. In our tests such acceptors came out 0.15 to 0.35 eV deeper than measured.", "As the Fermi level rises through the gap, the defect's charge goes from 0 to −1. (0/−1) isn't settled, and came out 0.05 eV above the valence-band top and 0.90 eV below the conduction-band bottom. No positive state was found to be stable in the gap.", "Counting from the valence-band top, the study from r²SCAN's energies, in the same gap, has (0/−1) shallow, about 0.032 eV from the valence-band top by a hydrogen-like model.", "At a charge of −1, it has 1 P at 1.59 Å and 3 Cu at 1.98 to 2.03 Å, where Se had 1 P at 2.29 Å and 3 Cu at 2.38 to 2.43 Å, and lies 0.4 Å off the site. At a charge of 0, with one unpaired electron, it has 1 P at 1.59 Å and 3 Cu at 1.98 to 2.02 Å, where Se had 1 P at 2.29 Å and 3 Cu at 2.38 to 2.43 Å, and lies 0.4 Å off the site.", "At a charge of 0 a carrier has a wide orbital, which in so small a cell gains up to 0.13 eV too much by exchange with itself, so it may be bound that much less.", "Another form of this crystal is 4 meV per atom lower, so this one may be unstable to a distortion that this supercell can't hold."]}, "run_times": {"this_property": ["Our DFT code, r²SCAN single point (8 atoms, 75 k-points): 7 s on 4 vCPUs (AMD EPYC).", "Our DFT code, HSE06 single point with band energies (8 atoms, 5×5×5 k-mesh, bands at 3 k-points): 78 s on 16 vCPUs (AMD EPYC).", "Our DFT code, HSE06 single point (8 atoms, 5×5×5 k-mesh): 36 s on 16 vCPUs (AMD EPYC).", "Our DFT code, r²SCAN single point with band energies (8 atoms, 147 k-points, bands at 4 k-points): 11 s on 4 vCPUs (AMD EPYC).", "Our DFT code, r²SCAN DFPT permittivity and Born charges with their ground state (8 atoms, 75 k-points): 13 min on 4 vCPUs (AMD EPYC).", "Our DFT code, r²SCAN DFPT Γ-point phonons with their ground state (8 atoms, 75 k-points): 15 min on 16 vCPUs (AMD EPYC).", "pydefect, finite-size charge corrections, 8 runs: 2 s each on 4 vCPUs, summing to 16 s.", "Our DFT code, HSE06 single point of the perfect supercell for the step to the valence-band top (48 atoms, 1 k-point): 28 s on 16 vCPUs (Intel Xeon).", "Our DFT code, HSE06 single point with band edges for the step to the valence-band top (8 atoms, 125 k-points): 32 s on 16 vCPUs (Intel Xeon).", "Its runs, timed or not, include those on the perfect crystal, and the semilocal search for the defect's structures."]}}